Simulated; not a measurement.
{"formula": "CsCuNpS3", "space_group": "Cmcm", "property": "phonon spectrum", "method": {"name": "harmonic phonons by finite displacements in r²SCAN+rVV10", "program": "The DFT code for the forces and phonopy 4.13 for the interpolation, with our own scripts for the force constants and sums", "known_error": "In our tests of r²SCAN on magnetic insulators, mostly with a U, the highest optical frequency at Γ, without any longitudinal shift, was typically 1% from the measured one and at worst 35% (17 crystals), and the entropy, which lacks the spins' part, up to 22% too low (4)."}, "notes": ["The force constants are from frozen waves at 6 distinct wavevectors, on a superlattice that is at least 7 Å across.", "The LO–TO splitting is from Born charges and ε∞ found by perturbation theory with PBEsol+U, on the crystal as relaxed in PBEsol+U, with a U of 4 eV on Np, so the longitudinal modes and the highest frequency are less sure than the rest.", "On a superlattice under 10 Å across the displacements may be off by 5% or more, since it has few of the long waves on which they rest.", "The sums over the modes are given whether or not the crystal survives to each temperature, and leave out anharmonicity, thermal expansion and the spins' part.", "An instability between the calculated wavevectors could be missed, as could a weak one to a uniform strain.", "The Debye temperature is that of a Debye spectrum with the same mean frequency, and can lie far from the usual one, which rests on the sound waves.", "The dispersion's lines are in the reciprocal axes of the conventional cell, and run from Γ up to the wave that doubles the primitive cell. A point with * is interpolated, which is least sure for the lowest branches, and can make a real mode imaginary. At ζ = 0 the longitudinal modes have their shift for that direction. On a superlattice under 10 Å across, a low mode with * can be off by half or more, as one was in our test of HfVGe.", "Wavevectors q are in the reciprocal axes of the conventional cell. After ≡ comes the shortest equivalent one.", "The vibrations are calculated without spin–orbit coupling, which can shift them with such heavy atoms.", "We haven't tested the vibrations of any compound of Np, Pu, Am or Cm against measurement.", "The remaining notes are on the crystal's structure and ground state.", "A partly filled 5f shell has several states in r²SCAN, and a calculation can end in one that is up to 0.1 eV per atom above the lowest, with another gap and another ranking of the magnetic orders.", "The ground state's moments on neptunium are the spins alone, without the orbital moments that spin–orbit coupling brings. The real moments on neptunium, and their order, may be quite different, or they may vanish.", "r²SCAN puts the filled 5f levels of neptunium too high and the empty ones too low, so the real gap may be much wider than r²SCAN's.", "r²SCAN+rVV10 can choose the wrong magnetic order, or give one to a crystal that really has none."], "caution": "The crystal's structure or ground state is in some doubt; see the notes after the results.", "values": {"has_imaginary_modes": false, "highest_frequency_cm-1": 336, "optical_frequencies_at_gamma_cm-1": [48, 51, 60, 60, 62, 64, 69, 87, 89, 92, 98, 100, 119, 127, 132, 206, 207, 214, 218, 219, 222, 228, 236, 238, 243, 252, 256, 272, 278, 279, 291, 299, 336], "frequencies_at_zone_boundary_cm-1": {"q = (1, 0, 0) ≡ (0, 1, 0)": [27, 31, 38, 48, 48, 52, 52, 62, 66, 77, 78, 87, 91, 100, 100, 119, 130, 132, 206, 207, 213, 219, 219, 222, 228, 236, 239, 239, 256, 257, 276, 276, 292, 295, 300, 335], "q = (0, 0, 1/2)": [28, 28, 35, 35, 53, 53, 61, 61, 82, 82, 84, 84, 95, 95, 97, 97, 136, 136, 207, 207, 215, 215, 226, 226, 230, 230, 241, 241, 254, 254, 278, 278, 285, 285, 334, 334], "q = (1, 0, 1/2) ≡ (0, 1, 1/2)": [36, 36, 47, 47, 52, 52, 62, 62, 68, 68, 88, 88, 95, 95, 97, 97, 135, 135, 207, 207, 215, 215, 226, 226, 228, 228, 241, 241, 255, 255, 276, 276, 289, 289, 330, 330], "q = (1/2, 1/2, 0)": [48, 48, 60, 68, 68, 71, 77, 79, 83, 91, 93, 106, 106, 111, 118, 123, 132, 132, 218, 220, 221, 223, 230, 232, 236, 241, 245, 246, 248, 272, 273, 273, 276, 281, 288, 327], "q = (1/2, 1/2, 1/2)": [48, 48, 66, 66, 69, 69, 79, 79, 92, 92, 98, 98, 111, 111, 118, 118, 129, 129, 218, 218, 224, 224, 232, 232, 236, 236, 244, 244, 259, 259, 272, 272, 275, 275, 315, 315]}, "dispersion_cm-1": {"(ζ, 0, 0)": {"ζ = 0": [0, 0, 0, 48, 51, 60, 61, 62, 64, 69, 87, 89, 92, 98, 102, 119, 127, 131, 206, 214, 218, 218, 219, 222, 236, 238, 243, 252, 256, 272, 277, 279, 281, 291, 299, 336], "ζ = 1/2*": [48, 48, 62, 67, 68, 71, 76, 80, 83, 91, 93, 106, 106, 111, 118, 123, 132, 132, 218, 220, 221, 223, 230, 232, 236, 241, 245, 246, 248, 273, 273, 273, 276, 281, 288, 327], "ζ = 1": [27, 31, 38, 48, 48, 52, 52, 62, 66, 77, 78, 87, 91, 100, 100, 119, 130, 132, 206, 207, 213, 219, 219, 222, 228, 236, 239, 239, 256, 257, 276, 276, 292, 295, 300, 335]}, "(0, ζ, 0)": {"ζ = 0": [0, 0, 0, 48, 51, 60, 60, 62, 64, 69, 89, 92, 95, 100, 103, 119, 127, 131, 206, 207, 214, 218, 219, 222, 228, 236, 238, 245, 252, 258, 272, 279, 291, 296, 299, 336], "ζ = 1/2*": [18, 20, 31, 43, 51, 54, 57, 62, 65, 74, 84, 91, 93, 100, 100, 119, 129, 132, 206, 207, 213, 219, 219, 222, 228, 236, 239, 241, 254, 258, 273, 278, 291, 296, 299, 335], "ζ = 1": [27, 31, 38, 48, 48, 52, 52, 62, 66, 77, 78, 87, 91, 100, 100, 119, 130, 132, 206, 207, 213, 219, 219, 222, 228, 236, 239, 239, 256, 257, 276, 276, 292, 295, 300, 335]}, "(0, 0, ζ)": {"ζ = 0": [0, 0, 0, 49, 51, 60, 60, 62, 64, 70, 87, 89, 92, 98, 100, 119, 127, 141, 206, 207, 214, 218, 219, 222, 228, 236, 243, 247, 252, 256, 277, 279, 279, 291, 334, 336], "ζ = 1/4*": [14, 19, 34, 44, 46, 58, 60, 62, 65, 77, 86, 90, 94, 96, 100, 109, 131, 140, 206, 207, 214, 217, 222, 223, 227, 236, 241, 245, 253, 255, 278, 279, 281, 289, 334, 335], "ζ = 1/2": [28, 28, 35, 35, 53, 53, 61, 61, 82, 82, 84, 84, 95, 95, 97, 97, 136, 136, 207, 207, 215, 215, 226, 226, 230, 230, 241, 241, 254, 254, 278, 278, 285, 285, 334, 334]}}, "density_of_states": {"bin_width_cm-1": 20, "percent_of_modes": [0, 2, 9, 13, 10, 8, 7, 0, 0, 0, 7, 15, 10, 10, 3, 2, 3]}, "mean_frequency_cm-1": 168, "mean_frequency_by_element_cm-1": {"Cs": 63, "Cu": 129, "Np": 107, "S": 236}, "debye_temperature_of_the_mean_frequency_K": 322, "widest_gap_cm-1": 65, "branch_groups": [{"branches": 18, "range_cm-1": [0, 141], "kinetic_energy_percent": {"Cs": 33, "Np": 29, "Cu": 27, "S": 11}}, {"branches": 18, "range_cm-1": [206, 336], "kinetic_energy_percent": {"S": 89}}], "zero_point_energy_meV_per_atom": 31.2, "vibrational_free_energy_meV_per_atom": {"50 K": 30, "100 K": 25, "200 K": 4, "298 K": -28, "600 K": -168, "1000 K": -414}, "vibrational_entropy_J_per_K_mol_atoms": {"50 K": 5.3, "100 K": 13.5, "200 K": 26.7, "298 K": 35.7, "600 K": 52.5, "1000 K": 65.1}, "isochoric_heat_capacity_J_per_K_mol_atoms": {"50 K": 8.5, "100 K": 15.7, "200 K": 21.6, "298 K": 23.3, "600 K": 24.5, "1000 K": 24.8}, "isochoric_specific_heat_at_298_K_J_per_g_K": 0.264, "mean_on_site_force_constant_N_per_m": {"Cs": 34, "Cu": 77, "Np": 213, "S": 112}, "rms_displacement_along_one_axis_at_298_K_Å": {"Cs": 0.131, "Cu": 0.111, "Np": 0.082, "S": 0.096}, "rms_displacement_along_one_axis_at_0_K_Å": {"Cs": 0.047, "Cu": 0.05, "Np": 0.03, "S": 0.051}, "rms_displacement_by_axis_at_298_K_Å": {"Cs": {"a": 0.122, "b": 0.118, "c": 0.152}, "Cu": {"a": 0.112, "b": 0.127, "c": 0.092}, "Np": {"a": 0.072, "b": 0.1, "c": 0.07}, "S": {"a": 0.092, "b": 0.104, "c": 0.092}}}, "structure": {"cell": {"a": 3.984, "b": 15.132, "c": 10.293}, "sites": [["Cs", "4c", 0, 0.2602, 0.25], ["Cu", "4c", 0, 0.5354, 0.25], ["Np", "4a", 0, 0, 0], ["S", "4c", 0, 0.9489, 0.25], ["S", "8f", 0, 0.3856, 0.5598]], "relaxed_in": "r²SCAN+rVV10", "starting_structure": "a measured one from the Crystallography Open Database"}, "ground_state": {"method": "r²SCAN+rVV10", "program": "dft", "energy_above_hull_meV_per_atom": 0, "magnetic_order": "ferromagnetic", "kind_of_order_is_decided_in_this_method": false}, "notes_on_the_results": {"notes": ["The optical frequencies at Γ are without the shift of the longitudinal modes, which takes none above the highest.", "The zone's boundary is listed only where a wave doubles the cell. The softest mode there has 63% of its kinetic energy on Np, 21% on S and 15% on Cu, and moves the atoms mostly along c.", "The forces are those of its calculated ferromagnetic order at 0 K.", "The remaining notes are on the crystal's structure and ground state.", "The magnetic order is undecided, since the states that were compared may fill their orbitals differently."]}, "run_times": {"this_property": ["r²SCAN+rVV10 single point, 18 runs (spin-polarised): from 6.5 min (12 atoms, 192 k-points) to 28 min (24 atoms, 96 k-points) on 16 vCPUs (AMD EPYC), summing to 5.3 h.", "r²SCAN+rVV10 single point, 37 runs (24 atoms, 96 k-points, spin-polarised): 17 to 34 min each on 32 vCPUs, summing to 14 h.", "r²SCAN+rVV10 single point, with its SCF unconverged, 9 runs (24 atoms, 96 k-points, spin-polarised): 30 to 37 min each on 16 vCPUs (AMD EPYC), summing to 4.8 h.", "PBEsol+U single point, 5 runs (12 atoms, spin-polarised): from 11 s (20 k-points, light settings) to 75 s (120 k-points) on 4 vCPUs (AMD EPYC), summing to 3.8 min.", "PBEsol+U search for the lowest filling of the orbitals, 2 runs (12 atoms, 10 k-points, spin-polarised, light settings): 16 to 87 s each on 4 vCPUs (AMD EPYC).", "PBEsol+U relaxation (12 atoms, 48 k-points, spin-polarised, 7 steps): 3.1 min on 4 vCPUs (AMD EPYC).", "PBEsol+U single point with band energies, 2 runs (12 atoms, 120 k-points, spin-polarised): 15 s (bands at 47 k-points) and 26 s (bands at 66 k-points) on 16 vCPUs (AMD EPYC).", "PBEsol+U single point with band energies (12 atoms, 120 k-points, bands at 11 k-points, spin-polarised): 56 s on 4 vCPUs (AMD EPYC).", "PBEsol+U DFPT permittivity and Born charges with their ground state (12 atoms, 80 k-points, 288-point k-mesh for the field's response in a reduced basis, spin-polarised): 7.2 min on 16 vCPUs (AMD EPYC).", "phonopy, phonon spectrum and thermal properties from given force constants (12 atoms): 3 s on 4 vCPUs (AMD EPYC).", "phonopy, phonon density of states from given force constants (12 atoms): 2 s on 4 vCPUs (AMD EPYC).", "phonopy, phonon dispersion from given force constants (12 atoms): 1 s on 4 vCPUs (AMD EPYC).", "Together these used 622 vCPU-hours."]}}